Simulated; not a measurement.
{"material": "amorphous SiO₂/largely crystalline HfO₂ with an oxide layer of 50% Sc and 50% Ta, at 10.9×10¹⁴ cations/cm²", "family": "thinner and thicker dipole layers between amorphous silica and largely crystalline hafnia", "design": {"dopant": "Ta", "codopant": "Sc", "share": 50, "cations": 12}, "added_cations_1e14_per_cm2": {"Sc": 5.44, "Ta": 5.44}, "method": "Learned potentials made this structure. NEP89 quenched the two films, and PET-MAD relaxed them, and then, with every mass set to 25 u, melted the middle of the stack at 5000 K, held it at 3200 K for 4.5 ps, cooled it to 1400 K in 9 ps and then to 100 K, and relaxed it. r²SCAN at 500 eV (PAW, Γ point, dipole correction) then relaxed it for up to 12 steps, towards 0.12 eV/Å. Atoms tagged 0 stayed where the potentials put them, and those tagged 2 moved as one body. The undoped stacks' and crystalline oxides' values were calculated beforehand in the DFT code, with the same PAW files. A threshold shift is the vacuum step of a blank, which is the same stack with a layer of HfO₂, less this stack's. The blank's layer has as many cations as this one. What HSE06 adds to the blank is taken from a blank with eight. No cell was tested for whether bonds still join the silica to the hafnia.", "check_against_measurements": "At this dose the method failed its check. With La, Al and Y, mean shifts from the blank were 0.37 V off, where predicting no shift gives 0.29, though the three came out in the measured order. From the stack with no layer, which wasn't the check's zero, they were 0.20 V off. The measured values were interpolated or scaled from other doses, and the other elements and quantities are unchecked at this one. Measured with Sc alone, in other stacks: −0.05 V for a whole film of its oxide, with fixed charge taken out (Adachi et al., ECS Transactions 11(4), 157, 2007). Measured with Ta alone, in other stacks: about +0.1 V from a cap of unknown dose (Sato et al., VLSI Symposium 2008).", "limits": "There is no silicon channel, gate metal or fixed charge, and the layer was put at the interface by hand. The potentials have no explicit long-range electrostatics. PET-MAD's energies favour large dipoles more than r²SCAN's do, so it probably exaggerates differences between layers. The slab's free faces can set its gap. The melt's height is fixed by an assumed volume for each oxide, which the added thickness mostly repeats.", "note": "This is one small glass. Its step scatters from glass to glass by 0.6 to 1.2 V, depending on the layer, so only the mean of many is a prediction. A state's shares are as the DFT code divides it among the atoms, and another division would give other shares.", "zero_of_the_shifts": "The blank only adds HfO₂ to HfO₂, which should shift nothing, yet its vacuum step lies 0.41 ± 0.05 V from that of the stack with no layer, for an unknown cause. So the zero of these shifts is unsure by about that much, and those from the blank were mostly more negative than the measured ones. This layer's mean shift is negative from the blank and positive from the stack with no layer, so the calculation doesn't show which way it moves a threshold.", "threshold_shift_of_all_cells_V": {"mean": -0.111, "standard_error": 0.075, "cells": 128, "mean_from_the_stack_with_no_layer": 0.299}, "r2SCAN": {"vacuum_step_hafnia_less_silica_eV": -1.822, "slab_gap_eV": 4.038, "highest_filled_state_shares": {"O": 0.95, "Si": 0.0, "Hf": 0.01, "Sc": 0.03, "Ta": 0.0}, "lowest_empty_state_shares": {"O": 0.38, "Si": 0.0, "Hf": 0.02, "Sc": 0.04, "Ta": 0.55}, "threshold_shift_V": 0.565, "largest_force_left_eV_per_angstrom": 0.083, "dopants": {"Sc": {"effective_coordination_number": 4.59, "oxygen_bond_angstrom": 2.057, "share_of_its_oxygens_on_Si": 0.08, "share_of_its_oxygens_on_Hf": 0.32}, "Ta": {"effective_coordination_number": 4.78, "oxygen_bond_angstrom": 1.925, "share_of_its_oxygens_on_Si": 0.09, "share_of_its_oxygens_on_Hf": 0.3}}, "Si_O_Si_bridges": 46, "oxygens_on_one_Si": 4, "O_O_bonds": 0}, "HSE06_on_that_structure": {"vacuum_step_hafnia_less_silica_eV": -1.952, "slab_gap_eV": 5.113}, "structure_from_the_learned_potentials": {"cell_angstrom": [10.5, 10.5, 31.0], "elements": "O Si Si O O Si Si O O Si O O Si O O O O O Si O O O O O O O O O Si O O Si O O O Si Si O O O Si O O O Si O O Si O O Si Si Si O Si O O O O Si O O Si Si Si O Si Si O O O O Hf Hf O Hf Hf O O O Hf Hf O O O O O O O O O O Hf O O O Hf Hf Hf O O O O O O Hf O Hf O O O O O O O O O Hf Hf Hf O O O Hf O O O Hf O O Hf Hf Hf O O Hf O O Hf O O Hf O Hf O Sc O O O Sc O O O O Ta Ta O Ta Ta Ta Ta O O O O O O O O Sc O Sc O Sc O O O O Sc O", "tags": "100010111110100100110000101010101110111100001000010111000110101000100110121112112212122212122221121221112221121211222221211111121211212222111122111111111111111111111111111111111111", "positions_angstrom": [[10.339, 10.428, 10.339], [2.773, 7.508, 6.301], [5.548, 6.995, 7.105], [3.584, 1.217, 8.046], [2.75, 1.345, 10.437], [3.217, 6.475, 8.811], [10.305, 5.017, 10.836], [3.026, 2.942, 12.503], [4.694, 10.139, 10.315], [4.778, 9.737, 11.934], [8.277, 2.491, 9.529], [2.497, 7.604, 7.9], [2.711, 1.403, 12.061], [8.548, 8.969, 6.143], [0.393, 4.509, 6.88], [9.82, 9.825, 13.072], [6.854, 7.806, 7.617], [10.115, 5.268, 9.243], [4.104, 1.046, 9.601], [4.375, 8.168, 12.247], [9.142, 8.653, 8.713], [6.147, 5.694, 6.344], [2.276, 0.732, 5.914], [8.913, 0.657, 7.68], [1.235, 4.253, 11.159], [10.33, 0.14, 5.536], [1.261, 0.892, 12.489], [8.212, 4.478, 7.587], [10.352, 0.332, 11.93], [4.796, 1.503, 5.764], [8.949, 4.478, 11.538], [2.027, 4.667, 6.833], [2.714, 6.668, 10.34], [9.357, 1.603, 11.904], [5.218, 2.174, 9.981], [0.05, 9.358, 9.134], [5.306, 3.793, 9.798], [3.805, 0.342, 12.649], [6.197, 9.817, 12.781], [1.876, 7.941, 12.437], [6.69, 4.342, 7.044], [7.545, 0.778, 5.42], [4.416, 7.71, 6.149], [2.776, 3.269, 6.424], [8.043, 1.749, 11.011], [5.593, 3.934, 8.186], [2.401, 5.958, 5.866], [9.656, 5.201, 7.695], [9.346, 6.672, 7.084], [7.099, 2.612, 11.987], [8.824, 0.057, 6.148], [2.815, 4.325, 11.647], [1.374, 7.361, 11.022], [1.005, 8.343, 9.867], [1.202, 10.078, 6.241], [2.55, 5.073, 8.322], [4.798, 6.534, 8.465], [0.09, 6.49, 11.429], [3.882, 4.311, 10.406], [6.364, 1.635, 6.177], [6.44, 4.622, 10.615], [6.475, 1.238, 7.759], [7.36, 4.234, 11.921], [3.366, 1.736, 6.53], [7.773, 1.135, 8.742], [0.888, 9.844, 7.832], [3.242, 7.223, 12.94], [8.456, 7.984, 7.409], [6.737, 3.186, 5.932], [3.206, 5.599, 12.64], [7.513, 0.383, 10.195], [1.851, 8.677, 5.648], [4.561, 2.996, 21.465], [4.584, 2.129, 25.154], [9.922, 5.482, 18.167], [8.108, 3.046, 21.451], [1.1, 8.304, 21.495], [2.833, 0.98, 25.578], [1.16, 9.513, 19.874], [9.898, 9.774, 21.862], [2.831, 10.046, 24.051], [6.336, 10.045, 24.049], [1.089, 1.626, 19.825], [4.583, 3.382, 23.573], [4.594, 6.811, 19.948], [6.336, 8.672, 25.519], [9.834, 8.671, 25.531], [8.094, 8.634, 23.568], [10.262, 0.19, 18.049], [2.831, 6.233, 25.58], [6.272, 9.762, 21.86], [4.584, 0.657, 23.764], [9.831, 4.791, 24.055], [8.083, 5.91, 23.76], [6.334, 0.98, 25.578], [4.566, 1.576, 19.903], [8.041, 8.318, 21.438], [4.583, 7.379, 25.151], [2.878, 5.758, 20.325], [1.075, 8.633, 23.568], [8.086, 3.384, 23.571], [9.791, 7.258, 21.694], [6.341, 7.223, 21.678], [6.347, 1.963, 21.665], [1.082, 0.66, 23.762], [2.83, 4.793, 24.058], [4.582, 5.907, 23.765], [1.082, 3.041, 21.454], [6.323, 4.489, 21.798], [6.335, 3.421, 25.526], [2.352, 3.034, 17.452], [8.086, 0.66, 23.759], [2.845, 8.043, 17.394], [6.268, 7.896, 17.664], [1.082, 3.382, 23.575], [2.829, 8.672, 25.519], [6.333, 6.232, 25.578], [8.086, 2.127, 25.153], [6.333, 4.794, 24.055], [6.311, 5.678, 20.127], [4.584, 8.632, 23.568], [4.365, 4.242, 19.906], [2.876, 7.232, 21.776], [6.383, 0.494, 20.185], [7.604, 0.57, 15.042], [9.855, 1.952, 21.658], [9.908, 4.512, 21.884], [8.085, 7.379, 25.151], [2.848, 9.769, 21.851], [9.829, 3.419, 25.529], [9.777, 0.449, 20.168], [2.831, 0.465, 20.156], [1.08, 7.38, 25.152], [2.776, 4.482, 21.925], [9.83, 6.228, 25.58], [9.834, 10.041, 24.053], [9.833, 0.976, 25.58], [1.081, 5.908, 23.764], [4.613, 8.312, 21.453], [8.263, 4.336, 19.912], [2.796, 1.932, 21.671], [9.812, 5.806, 20.263], [2.833, 3.422, 25.53], [1.082, 2.126, 25.157], [4.518, 5.387, 16.125], [9.741, 10.183, 14.981], [2.408, 0.203, 17.933], [6.119, 7.506, 14.565], [5.361, 9.977, 15.791], [6.405, 5.633, 15.027], [10.325, 3.066, 17.64], [8.033, 6.838, 19.832], [0.552, 1.227, 15.634], [6.229, 0.296, 18.084], [2.993, 6.487, 16.268], [6.629, 9.285, 14.588], [4.529, 9.537, 19.78], [1.054, 4.54, 17.819], [1.05, 1.533, 17.336], [6.506, 1.306, 16.501], [0.964, 8.997, 17.772], [8.29, 8.719, 15.534], [9.962, 8.03, 18.128], [0.675, 9.104, 15.981], [1.136, 6.829, 20.011], [7.886, 5.695, 16.349], [2.855, 5.466, 18.154], [1.378, 5.541, 16.125], [1.144, 4.346, 19.821], [4.888, 9.147, 17.738], [6.273, 4.704, 18.297], [8.147, 7.51, 17.239], [6.919, 4.898, 13.302], [4.469, 3.955, 17.759], [8.1, 1.639, 19.893], [8.078, 9.655, 19.964], [5.107, 2.512, 16.463], [7.801, 2.482, 16.985], [8.216, 4.226, 17.782], [3.223, 7.289, 14.579]]}, "structure_after_r2SCAN": {"cell_angstrom": [10.5, 10.5, 31.0], "elements": "O Si Si O O Si Si O O Si O O Si O O O O O Si O O O O O O O O O Si O O Si O O O Si Si O O O Si O O O Si O O Si O O Si Si Si O Si O O O O Si O O Si Si Si O Si Si O O O O Hf Hf O Hf Hf O O O Hf Hf O O O O O O O O O O Hf O O O Hf Hf Hf O O O O O O Hf O Hf O O O O O O O O O Hf Hf Hf O O O Hf O O O Hf O O Hf Hf Hf O O Hf O O Hf O O Hf O Hf O Sc O O O Sc O O O O Ta Ta O Ta Ta Ta Ta O O O O O O O O Sc O Sc O Sc O O O O Sc O", "tags": "100010111110100100110000101010101110111100001000010111000110101000100110121112112212122212122221121221112221121211222221211111121211212222111122111111111111111111111111111111111111", "positions_angstrom": [[10.383, 10.544, 10.214], [2.773, 7.508, 6.301], [5.548, 6.995, 7.105], [3.584, 1.217, 8.046], [2.793, 1.39, 10.413], [3.217, 6.475, 8.811], [10.364, 4.996, 10.822], [3.071, 2.926, 12.504], [4.726, 10.153, 10.166], [4.88, 9.748, 11.763], [8.283, 2.482, 9.533], [2.497, 7.604, 7.9], [2.776, 1.389, 12.031], [8.548, 8.969, 6.143], [0.393, 4.509, 6.88], [9.9, 9.716, 12.851], [6.854, 7.806, 7.617], [10.115, 5.268, 9.243], [4.132, 1.077, 9.565], [4.502, 8.164, 11.98], [9.142, 8.653, 8.713], [6.147, 5.694, 6.344], [2.276, 0.732, 5.914], [8.913, 0.657, 7.68], [1.297, 4.242, 11.136], [10.33, 0.14, 5.536], [1.315, 0.862, 12.425], [8.212, 4.478, 7.587], [10.414, 0.335, 11.811], [4.796, 1.503, 5.764], [9.028, 4.406, 11.506], [2.027, 4.667, 6.833], [2.706, 6.671, 10.33], [9.386, 1.573, 11.902], [5.257, 2.178, 9.982], [0.05, 9.358, 9.134], [5.342, 3.793, 9.793], [3.888, 0.305, 12.544], [6.337, 9.879, 12.501], [1.99, 7.937, 12.423], [6.69, 4.342, 7.044], [7.545, 0.778, 5.42], [4.416, 7.71, 6.149], [2.776, 3.269, 6.424], [8.07, 1.715, 11.006], [5.593, 3.934, 8.186], [2.401, 5.958, 5.866], [9.656, 5.201, 7.695], [9.346, 6.672, 7.084], [7.129, 2.586, 11.975], [8.824, 0.057, 6.148], [2.87, 4.308, 11.635], [1.388, 7.36, 11.049], [0.97, 8.37, 9.938], [1.202, 10.078, 6.241], [2.55, 5.073, 8.322], [4.798, 6.534, 8.465], [0.135, 6.454, 11.463], [3.923, 4.315, 10.389], [6.364, 1.635, 6.177], [6.501, 4.606, 10.584], [6.475, 1.238, 7.759], [7.438, 4.195, 11.863], [3.366, 1.736, 6.53], [7.773, 1.135, 8.742], [0.888, 9.844, 7.832], [3.418, 7.243, 12.764], [8.456, 7.984, 7.409], [6.737, 3.186, 5.932], [3.295, 5.602, 12.584], [7.545, 0.359, 10.18], [1.851, 8.677, 5.648], [4.957, 3.015, 21.043], [4.981, 2.126, 24.724], [10.316, 5.524, 17.783], [8.5, 3.067, 21.026], [1.493, 8.327, 21.076], [3.23, 0.978, 25.148], [1.572, 9.562, 19.478], [10.286, 9.79, 21.431], [3.228, 10.044, 23.621], [6.733, 10.042, 23.619], [1.481, 1.666, 19.399], [4.98, 3.379, 23.142], [4.976, 6.838, 19.55], [6.733, 8.669, 25.089], [10.231, 8.668, 25.1], [8.491, 8.631, 23.138], [10.658, 0.231, 17.642], [3.228, 6.23, 25.15], [6.682, 9.771, 21.432], [4.981, 0.655, 23.334], [10.228, 4.788, 23.625], [8.48, 5.907, 23.33], [6.731, 0.977, 25.147], [4.963, 1.625, 19.476], [8.429, 8.346, 20.997], [4.98, 7.377, 24.721], [3.269, 5.785, 19.944], [1.472, 8.631, 23.138], [8.483, 3.381, 23.141], [10.162, 7.281, 21.27], [6.748, 7.233, 21.244], [6.741, 1.98, 21.247], [1.479, 0.658, 23.332], [3.227, 4.79, 23.628], [4.979, 5.904, 23.335], [1.47, 3.054, 21.028], [6.714, 4.504, 21.375], [6.732, 3.419, 25.096], [2.752, 3.079, 17.063], [8.482, 0.658, 23.329], [3.239, 8.1, 17.118], [6.574, 7.892, 17.292], [1.479, 3.38, 23.145], [3.226, 8.67, 25.089], [6.73, 6.229, 25.148], [8.482, 2.125, 24.723], [6.73, 4.791, 23.624], [6.69, 5.7, 19.7], [4.981, 8.629, 23.138], [4.768, 4.285, 19.506], [3.273, 7.258, 21.38], [6.78, 0.529, 19.762], [7.967, 0.647, 14.642], [10.25, 1.966, 21.235], [10.297, 4.523, 21.466], [8.482, 7.377, 24.72], [3.249, 9.786, 21.435], [10.226, 3.417, 25.099], [10.165, 0.478, 19.746], [3.234, 0.497, 19.748], [1.477, 7.378, 24.722], [3.173, 4.486, 21.512], [10.227, 6.225, 25.15], [10.23, 10.039, 23.623], [10.23, 0.974, 25.15], [1.478, 5.905, 23.334], [5.009, 8.329, 21.027], [8.643, 4.376, 19.502], [3.189, 1.949, 21.248], [10.201, 5.833, 19.856], [3.23, 3.42, 25.1], [1.479, 2.124, 24.727], [4.858, 5.433, 15.83], [10.08, 10.197, 14.742], [2.822, 0.251, 17.542], [6.51, 7.591, 14.216], [5.742, 10.034, 15.418], [6.717, 5.777, 14.894], [10.714, 3.097, 17.236], [8.416, 6.882, 19.36], [0.944, 1.272, 15.259], [6.618, 0.352, 17.681], [3.349, 6.542, 15.991], [7.019, 9.354, 14.235], [4.932, 9.584, 19.38], [1.429, 4.575, 17.426], [1.462, 1.583, 16.944], [6.874, 1.371, 16.098], [1.383, 9.049, 17.398], [8.638, 8.826, 15.339], [10.407, 8.072, 17.799], [1.092, 9.128, 15.609], [1.528, 6.851, 19.637], [8.309, 5.816, 16.069], [3.21, 5.506, 17.809], [1.752, 5.595, 15.764], [1.52, 4.375, 19.425], [5.256, 9.21, 17.336], [6.655, 4.728, 17.872], [8.527, 7.591, 17.009], [7.045, 4.877, 13.236], [4.841, 3.969, 17.379], [8.495, 1.672, 19.478], [8.475, 9.68, 19.513], [5.481, 2.574, 16.053], [8.187, 2.508, 16.616], [8.616, 4.269, 17.374], [3.613, 7.428, 14.367]]}, "run_times": ["melt and quench of 2 cells with the learned potential PET-MAD, 64 runs (180 atoms): 2,666 to 7,675 s each on 4 vCPUs (AMD EPYC, Intel Xeon).", "r²SCAN relaxation, 128 runs (180 atoms): 144 to 955 s each on 16 vCPUs (AMD EPYC, Intel Xeon).", "HSE06 single point, 4 runs (180 atoms): 532 to 933 s each on 16 vCPUs (AMD EPYC)."]}